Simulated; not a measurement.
{"formula": "Ca2CoRu3Si4", "space_group": "P-4m2", "property": "plasma frequency and Fermi velocity", "method": {"name": "r²SCAN", "program": "The DFT code and BoltzTraP2 26.3.1", "known_error": "In our tests on 28 metals, its plasma frequencies missed the measured ones by 13% in the median and were mostly too high, most of all in the magnets Fe and FeSn, at 1.7 and 2.6 times the measured."}, "notes": ["BoltzTraP2 interpolated the bands from 135 irreducible k-points. The sums over the Fermi surface are at 300 K, without spin–orbit coupling. The plasma frequency is Drude's, unscreened. All electrons are taken to have one mean free path λ, which isn't calculated. Correlations that make electrons heavier are left out.", "The remaining notes are on the crystal's structure and ground state.", "r²SCAN puts the magnetic metals Cr, Fe and Co too low in energy beside many of their compounds, so one that has been made can seem unstable, most of all where that element is among its competing phases."], "values": {"plasma_frequency_eV": 3.11, "rms_fermi_velocity_1e5_m_per_s": 3.39, "resistivity_times_mean_free_path_1e-16_ohm_m2": 18.9, "lowest_plasma_frequency_eV": 2.86, "highest_plasma_frequency_eV": 3.22, "resistivity_times_mean_free_path_along_best_axis_1e-16_ohm_m2": 17.3, "resistivity_times_mean_free_path_along_worst_axis_1e-16_ohm_m2": 23.0}, "structure": {"cell": {"a": 4.111, "c": 9.71}, "sites": [["Ca", "2g", 0, 0.5, 0.2481], ["Co", "1a", 0, 0, 0], ["Ru", "1b", 0.5, 0.5, 0], ["Ru", "1c", 0.5, 0.5, 0.5], ["Ru", "1d", 0, 0, 0.5], ["Si", "2g", 0, 0.5, 0.617], ["Si", "2g", 0, 0.5, 0.8861]], "relaxed_in": "r²SCAN", "starting_structure": "a calculated one, made by putting other elements into a structure from the Materials Project or the Crystallography Open Database and relaxing it with the learned potential PET-OMat"}, "ground_state": {"method": "r²SCAN", "program": "dft", "energy_above_hull_meV_per_atom": 19, "magnetic_order": "none"}, "notes_on_the_results": {"notes": ["The plasma frequency is 3.22 eV in the ab plane and 2.86 along c, with a root mean square of 3.11. On their own k-mesh, these sums have 0.53 states per eV and atom at the Fermi level.", "The resistivity times λ is 17.3 × 10⁻¹⁶ Ω m² in the ab plane and 23.0 along c, with a harmonic mean of 18.9."]}, "run_times": {"this_property": ["r²SCAN single point with band energies (10 atoms, 256 k-points, bands at 56 k-points): 26 s on 4 vCPUs (AMD EPYC).", "r²SCAN single point with band energies, 2 runs (10 atoms, 256 k-points): 14 s (bands at 135 k-points) and 20 s (bands at 320 k-points) on 16 vCPUs (AMD EPYC).", "BoltzTraP2, band interpolation and Boltzmann transport, 2 runs (10 atoms, 9 bands): 6 s (56 irreducible k-points) and 7 s (135 irreducible k-points) on 4 vCPUs (AMD EPYC).", "Together these used 12 vCPU-minutes."]}}